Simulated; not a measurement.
{"formula": "HfCuGe", "space_group": "Pnma", "property": "surface energy and work function", "of": {"face": "(2 1 0)", "termination": "Ge, with Hf at 0.20 Å beneath it as cut"}, "method": {"name": "r²SCAN on a slab", "program": "dft", "known_error": "In our r²SCAN tests, work functions were 0.2 eV too low on average and up to 0.7 (37 faces of 16 crystals), and five elements' mean surface energies within 21% of measurement; compounds' are untested."}, "notes": ["The surface stress is rough: in our test on one face of a metal, it went from 0.8 to 1.9 N/m with the mesh and the thickness.", "The cut breaks 15.9 Hf–Cu (2.85 to 2.98 Å), 10.6 Cu–Ge (2.40 to 2.55 Å), 10.6 Hf–Ge (2.80 to 2.84 Å) and 8.0 Hf–Hf (3.35 to 3.46 Å) bonds per nm², for the two new faces together.", "The slab is bare and stoichiometric. A learned potential (PET-OMat) chose its cut and starting positions, from which r²SCAN relaxed it. A reconstruction may have been missed, and no other thickness was tried.", "The values leave out spin–orbit coupling.", "The remaining notes are on the crystal's structure and ground state.", "A real form can lie above another if it is made at high pressure or temperature. DFT can also misrank two forms, as r²SCAN puts rutile above anatase, and hcp Co above bcc."], "caution": "The crystal's structure or ground state is in some doubt; see the notes after the results.", "values": {"surface_energy_J_per_m2": 1.56, "work_function_eV": 4.34, "tensile_surface_stress_averaged_over_directions_N_per_m": 2.7, "outer_atoms_move_out_from_slab_middle_A": {"Ge": 0.04}}, "structure": {"cell": {"a": 6.477, "b": 3.944, "c": 7.374}, "sites": [["Hf", "4c", 0.0113, 0.25, 0.1928], ["Cu", "4c", 0.1697, 0.25, 0.5776], ["Ge", "4c", 0.2776, 0.25, 0.8977]], "relaxed_in": "r²SCAN", "starting_structure": "a calculated one from the Materials Project", "slab": {"atoms": 60, "thickness_A": 12.5, "surface_cell": {"a": 7.37, "b": 10.21, "gamma": 90.0}}}, "ground_state": {"method": "r²SCAN", "program": "dft", "energy_above_hull_meV_per_atom": 16, "magnetic_order": "none"}, "notes_on_the_results": {"notes": ["The remaining notes are on the crystal's structure and ground state.", "The crystal lies 16 meV per atom above another structure of this formula, one from the Materials Project in space group I4/mmm."]}, "run_times": {"this_property": ["The learned potential PET-OMat, first guess at the structure, which DFT may not use (12 atoms): 7 s on 4 vCPUs (AMD EPYC).", "The learned potential PET-OMat, screening and relaxations of candidate slabs, 3 runs (at most 112 atoms): from 46 s (1 face) to 2.3 min (13 faces) on 16 vCPUs, summing to 3.9 min.", "r²SCAN relaxation in a fixed cell (60 atoms, 20 k-points, cell with vacuum, 5 steps): 6 s on one H100 GPU.", "r²SCAN single point, 2 runs: 25 s (12 atoms, 1,134 k-points) and 2.4 min (60 atoms, 48 k-points, cell with vacuum) on 16 vCPUs (Intel Xeon).", "r²SCAN single point (12 atoms, 1,248 k-points): 2.8 min on 4 vCPUs (Intel Xeon 6975P-C).", "r²SCAN relaxation in a fixed cell (24 atoms, 60 k-points, cell with vacuum, 5 steps): 56 s on 4 vCPUs (AMD EPYC 9R45).", "r²SCAN relaxation in a fixed cell, 3 runs (cell with vacuum): from 58 s (24 atoms, 50 k-points, 5 steps) to 7.8 min (48 atoms, 30 k-points, 6 steps) on 16 vCPUs (Intel Xeon), summing to 10 min.", "r²SCAN single point (24 atoms, 126 k-points, cell with vacuum): 2.0 min on 4 vCPUs (Intel Xeon 6975P-C).", "r²SCAN single point, 5 runs: from 30 s (24 atoms, 112 k-points, cell with vacuum) to 4.3 min (48 atoms, 56 k-points, cell with vacuum) on 16 vCPUs, summing to 10 min.", "Together these used 7.7 vCPU-hours and 6 s of an H100.", "These runs were for 5 cuts of its faces together."]}}